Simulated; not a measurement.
{"formula": "HfRuSi", "space_group": "P-62m", "property": "phonon-limited electrical resistivity", "method": {"name": "An attempt at harmonic phonons and their coupling to the electrons by linear response in r²SCAN, without spin–orbit coupling", "program": "dft", "known_error": "In our tests, several metals that have been made had an imaginary phonon in PBEsol, and of the 48 that didn't, three had one in r²SCAN."}, "notes": ["The remaining notes are on the crystal's structure and ground state.", "A real form can lie above another if it is made at high pressure or temperature. DFT can also misrank two forms, as r²SCAN puts rutile above anatase, and hcp Co above bcc."], "caution": "The crystal's structure or ground state is in some doubt; see the notes after the results.", "values": {"resistivity_300K_microohm_cm": null}, "structure": {"cell": {"a": 6.626, "c": 3.671}, "sites": [["Hf", "3f", 0.415, 0, 0], ["Ru", "3g", 0.7545, 0, 0.5], ["Si", "1a", 0, 0, 0], ["Si", "2d", "1/3", "2/3", 0.5]], "relaxed_in": "r²SCAN", "starting_structure": "a calculated one from the Materials Project"}, "ground_state": {"method": "r²SCAN", "program": "dft", "energy_above_hull_meV_per_atom": 12, "magnetic_order": "none"}, "notes_on_the_results": {"notes": ["No value is given. In r²SCAN it has an imaginary harmonic phonon, of 9.9i meV at q = (0.5, 0, 0.33) in the reciprocal axes of the cell that is given. The crystal may distort, or be held by its atoms' own motion, or the functional may be wrong. In that phonon, Ru has 49% of the atoms' mean square displacement, Si 39% and Hf 12%. That displacement is 50% in the plane of a and b and 50% along c. Of the mean square motion between Ru and its nearest neighbours (Si), 3% is along the bonds and the rest across them.", "The remaining notes are on the crystal's structure and ground state.", "The crystal lies 12 meV per atom above another structure of this formula, one from the Materials Project in space group Ima2."]}, "run_times": {"this_property": ["r²SCAN single point, 2 runs (9 atoms): 6 s (96 k-points) and 28 s (896 k-points) on 4 vCPUs (Intel Xeon).", "r²SCAN relaxation (9 atoms, 360 k-points, 5 steps): 31 s on 4 vCPUs (Intel Xeon).", "r²SCAN relaxation (9 atoms, 896 k-points, 5 steps): 11 s on 16 vCPUs (Intel Xeon).", "r²SCAN DFPT electron–phonon coupling with its ground state, Boltzmann resistivity and Eliashberg equations, stopped early after an imaginary phonon (9 atoms, 324 k-points, 12-point q-mesh): 3.6 min on 60 vCPUs (Intel Xeon).", "Together these used 3.7 vCPU-hours."]}}